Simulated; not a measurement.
{"formula": "Rb3Ta(O2)4", "space_group": "I-42m", "property": "second-order optical susceptibility", "method": {"name": "r²SCAN perturbation theory to third order, for the electrons at low frequency with the ions held", "program": "The DFT code, with our own scripts for the figures over directions", "known_error": "In our tests on 17 crystals with gaps over 1.5 eV in r²SCAN, a main entry was typically 15% from the one measured with infrared light and at worst 3 times it, in NaNO₂, and small entries were far rougher."}, "notes": ["The response has local fields but no excitons, and keeps r²SCAN's own gap, which is about 4.0 eV on its k-mesh, though a mesh can miss the band edges.", "d is half of χ⁽²⁾, in Voigt's notation with x, y and z along a, b and c. Symmetry, and Kleinman's at low frequency, gives the entries that aren't listed, and all change sign in the inverted crystal.", "A powder's d is Kurtz and Perry's root mean square over orientations, which ignores phase matching. The largest d is a size, without its sign.", "Miller's ratio is the powder's d over the cube of the mean linear susceptibility.", "The values leave out spin–orbit coupling.", "The remaining notes are on the crystal's structure and ground state.", "In a wide-gap oxide of Ti, V, Nb, Ta, Mo or W, the gap in r²SCAN is typically 0 to 15% below the measured edge of absorption, by our tests."], "values": {"powder_d_pm_per_V": 0.54, "largest_d_with_pump_and_harmonic_polarised_alike_pm_per_V": 0.73, "light_polarised_for_that_d": "at θ = 55° from z and φ = 45° from x", "d_pm_per_V": {"d14": -0.64}, "refractive_indices_for_light_polarised": {"across c": 1.613, "along c": 1.625}, "miller_ratio_pm_per_V": 0.128}, "structure": {"cell": {"a": 7.096, "c": 7.977}, "sites": [["Rb", "2a", 0, 0, 0], ["Rb", "4d", 0, 0.5, 0.25], ["Ta", "2b", 0, 0, 0.5], ["O", "8i", 0.135, 0.135, 0.3153], ["O", "8i", 0.2045, 0.2045, 0.4809]], "relaxed_in": "r²SCAN", "starting_structure": "a calculated one from the Materials Project"}, "ground_state": {"method": "r²SCAN", "program": "dft", "energy_above_hull_meV_per_atom": 96, "magnetic_order": "none"}, "run_times": {"this_property": ["r²SCAN DFPT Raman tensors and χ⁽²⁾ with their ground state (12 atoms, 3×3×3 k-mesh, further k-points of its own for the field's response): 5 s on one H100 GPU."]}}